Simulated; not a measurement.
{"formula": "TmCd3", "space_group": "Cmcm", "property": "electric field gradients and quadrupole couplings", "method": {"name": "r²SCAN", "program": "our DFT code", "known_error": "In our tests on 74 crystals, 83 quadrupole couplings of various elements lay typically 10% from the measured ones, and within 25% four times in five, though small ones can be far off."}, "notes": ["The gradients are for atoms at rest. Vzz is the tensor's principal value of largest size. A site's number counts its element's sites in the structure's order.", "In our tests on five metals of lanthanides with 4f in the core, each relaxed in both codes, our DFT code's and VASP's gradients at atoms other than the lanthanide and Pt differed by up to a quarter, and small ones and their asymmetries by more.", "The remaining notes are on the crystal's structure and ground state.", "Tm is calculated as trivalent, with its 4f electrons held in the core, so their moment and levels are left out. Its PAW file is pslibrary's, regenerated with an added f projector that was set by agreement with VASP."], "caution": "The crystal's structure or ground state is in some doubt; see the notes after the results.", "structure": {"cell": {"a": 7.092, "b": 10.674, "c": 4.785}, "sites": [["Tm", "4c", 0, 0.1325, 0.25], ["Cd", "4c", 0, 0.677, 0.25], ["Cd", "8g", 0.2149, 0.4047, 0.25]], "relaxed_in": "r²SCAN", "starting_structure": "a measured one from the Crystallography Open Database"}, "values": {"sites": {"Tm": {"Vzz_1e21_V_per_m2": null}, "Cd1": {"Vzz_1e21_V_per_m2": 7.59, "asymmetry": 0.5, "Vzz_axis": "along b"}, "Cd2": {"Vzz_1e21_V_per_m2": -8.55, "asymmetry": 0.68, "Vzz_axis": "at 54° to its shortest bond (to Cd)"}}}, "ground_state": {"method": "r²SCAN", "program": "our DFT code", "energy_above_hull_meV_per_atom": 0, "magnetic_order_without_4f_moments": "none"}, "notes_on_the_results": {"notes": ["In 10²¹ V/m², Vzz comes out as −7.53 (asymmetry 0.44) at Tm. That isn't given as a value, since the 4f electrons are frozen as a round shell, which leaves out their own gradient.", "The remaining notes are on the crystal's structure and ground state.", "Only estimates put some other structures of this formula higher, so one may still be lower. They rest on stored DFT results in VASP's r²SCAN, shifted by a fit to the scale of our DFT code's r²SCAN. Only the shift depends on structures that a learned potential relaxed."]}, "run_times": {"this_property": ["Our DFT code, r²SCAN single point with electric field gradients, 2 runs (8 atoms): 12 s (1,100 k-points) and 23 s (2,112 k-points) on 16 vCPUs (AMD EPYC)."]}}